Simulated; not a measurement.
{"formula": "Cr4RhPd", "space_group": "F-43m", "property": "electric field gradients and quadrupole couplings", "method": {"name": "r²SCAN", "program": "our DFT code", "known_error": "In our tests on 74 crystals, none a known magnet or with a U, 83 quadrupole couplings lay typically 10% from the measured ones, but small ones can be far off, and in four salts with nearly degenerate d orbitals Fe's Mössbauer splittings were mostly 1.6 to 3 times too large."}, "notes": ["The gradients are for atoms at rest. Vzz is the tensor's principal value of largest size. A coupling is the size of eQVzz/h, for the isotope's tabulated quadrupole moment Q (Stone, IAEA, INDC(NDS)-0833, 2021).", "The gradient at Pd is what is left of large parts that cancel. In our repeats of gradients over 0.3 × 10²¹ V/m² that passed our other checks, our DFT code's and VASP's sizes differed by over a quarter at 3 of 36 sites of Pd and 12 of 55 of Pt.", "The gradients are those of the magnetic state, whose order, uneven filling of the orbitals or slight distortion can give a site a gradient or an asymmetry that the structure's symmetry forbids. Where it makes a site's atoms differ, the largest is given. An NQR line leaves out the hyperfine field of that order, which would split it.", "The remaining notes are on the crystal's structure and ground state.", "r²SCAN can give a metal moments that are too large, or that the real one lacks, and can choose the wrong order."], "caution": "Some of these results are doubtful; see the notes after them.", "values": {"sites": {"Cr": {"Vzz_1e21_V_per_m2": -1.45, "asymmetry": 0.46, "Vzz_axis": "at 20° to its shortest bond (to Cr)", "isotope": "53Cr", "quadrupole_coupling_size_MHz": 5.25, "highest_NQR_line_MHz": 2.72}, "Rh": {"Vzz_1e21_V_per_m2": -2.62, "asymmetry": 0.94}, "Pd": {"Vzz_1e21_V_per_m2": -2.02, "asymmetry": 0.0, "isotope": "105Pd", "quadrupole_coupling_size_MHz": 32.2, "highest_NQR_line_MHz": 9.67}}}, "structure": {"cell": {"a": 6.889}, "sites": [["Cr", "16e", 0.6246, 0.6246, 0.6246], ["Rh", "4a", 0, 0, 0], ["Pd", "4c", 0.25, 0.25, 0.25]], "relaxed_in": "r²SCAN", "starting_structure": "a calculated one from the Alexandria database"}, "ground_state": {"method": "r²SCAN", "program": "our DFT code", "energy_above_hull_meV_per_atom": 327, "magnetic_order": "antiferromagnetic"}, "notes_on_the_results": {"notes": ["By Löwdin's projections, Cr's d orbitals hold 5.09 electrons, and dxy + dx²−y² − (dxz + dyz)/2 − dz² is −0.12, with z along the axis of Vzz. These counts move charge from anions to cations, so they compare only between sites with like neighbours, and to about 0.03 electron. A positive imbalance makes Vzz more positive, but uneven p orbitals, which aren't counted, often outweigh it.", "At Rh and Pd, a coarser mesh of k-points may change the gradient by up to a quarter, or by 0.04 × 10²¹ V/m² where it is small.", "Where the asymmetry is near 1, Vzz's sign and axis say little.", "The remaining notes are on the crystal's structure and ground state.", "In its magnetic order, a distortion strains the crystal by up to 2.0% and shifts atoms by up to 0.05 Å, which is averaged out in the structure that is given."]}, "run_times": {"this_property": ["Our DFT code, r²SCAN single point with electric field gradients, 2 runs (12 atoms, spin-polarised): 25 s (500 k-points) and 1.8 min (1,176 k-points) on 16 vCPUs.", "Our DFT code, r²SCAN single point (12 atoms, 500 k-points, spin-polarised): 48 s on 16 vCPUs (Intel Xeon).", "Together these used 48 vCPU-minutes."]}}